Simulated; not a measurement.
{"formula": "NbRh", "space_group": "P2/m", "property": "orbital make-up of the electronic states", "method": {"name": "r²SCAN, with Löwdin's projections of the states", "program": "our DFT code", "known_error": "In our tests on 61 crystals, our DFT code and VASP agreed within 0.05 eV on a centre and 1 point on a share nine times in ten, but another choice of orbitals often changes a share by 10 to 60% of itself, and typically moves a centre by 0.1 eV, or by 0.3 for an early metal's d and 0.7 for a metal's p."}, "notes": ["Our DFT code projects the states on free atoms' orbitals, made orthogonal by Löwdin's method, and our own script averages over energy, so counts and shares are approximate.", "A shell's centre is the mean energy of the middle 80% of its filled states, over all its element's atoms, and its marks are the means around their 10% and 90% points. Its count includes its share of the bonds, so a formally empty shell has one too.", "Energies are from the Fermi level, and states are counted down to −12 eV, or −17 for Nb 4d. A shell may have gaps between its marks, so its centre is a mean and needn't be a level. Weight in a distant band can pull a mark far out, and the centre too.", "Densities of states are of both spins, and are converged to about 5%, except beside narrow peaks and in dips. Those at the Fermi level are averaged over about 0.1 eV, so beside a steep edge they take in its tail.", "The rest of the states lies in shells that aren't named, such as most elements' outer s, or in no orbital, as between the atoms. Most metals' empty p shells aren't projected on, so their neighbours' counts and shares take in part of that weight.", "The remaining notes are on the crystal's structure and ground state.", "A real form can lie above another if it is made at high pressure or temperature. DFT can also misrank two forms, as r²SCAN puts rutile above anatase, and hcp Co above bcc."], "caution": "The crystal's structure or ground state is in some doubt; see the notes after the results.", "structure": {"cell": {"a": 4.867, "b": 2.838, "c": 7.017, "beta": 104.03}, "sites": [["Nb", "1a", 0, 0, 0], ["Nb", "2m", 0.2554, 0, 0.6654], ["Rh", "1e", 0.5, 0.5, 0], ["Rh", "2n", 0.2557, 0.5, 0.333]], "relaxed_in": "r²SCAN", "starting_structure": "a calculated one from the Materials Project"}, "values": {"filled_shells": {"Nb 4d": {"electrons_per_atom": 4.1, "centre_eV": -2.45, "lower_mark_eV": -4.8, "upper_mark_eV": -0.3}, "Rh 4d": {"electrons_per_atom": 8.2, "centre_eV": -3.03, "lower_mark_eV": -4.7, "upper_mark_eV": -1.2}}, "states_at_the_fermi_level_per_eV_per_atom": 0.97, "mean_states_per_eV_per_atom_in_ranges_from_the_fermi_level": {"−1.5 to 0 eV": 1.0, "−0.3 to 0 eV": 1.05, "0 to 0.3 eV": 0.87, "0 to 1.5 eV": 0.77}, "shares_at_the_fermi_level_percent": {"Nb 4d": 63, "Rh 4d": 26, "the rest": 11}, "states_at_the_fermi_level_per_eV_per_atom_of_its_element": {"Nb 4d": 1.22, "Rh 4d": 0.51}}, "ground_state": {"method": "r²SCAN", "program": "our DFT code", "energy_above_hull_meV_per_atom": 18, "magnetic_order": "none"}, "notes_on_the_results": {"notes": ["Within 1.5 eV of the Fermi level the density of states, per eV and atom and averaged over about 0.1 eV, is highest (1.08) at −0.15 eV. Within 1.5 eV of the Fermi level it is lowest (0.59) at +0.55 eV.", "The remaining notes are on the crystal's structure and ground state.", "Another structure of this formula, a measured one (COD 2310202) in space group P4/mmm, lies 18 meV per atom below the crystal."]}, "run_times": {"this_property": ["Our DFT code, r²SCAN single point with density of states (6 atoms, 480 k-points, 3,220-point k-mesh for the density of states): 26 s on 16 vCPUs (AMD EPYC)."]}}